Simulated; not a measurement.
{"formula": "Tl2CoF4", "space_group": "C2/m", "property": "magnetic ordering temperature, exchange couplings and magnons", "method": {"name": "r²SCAN+U (U = 2.3 eV on Co) fit to collinear orders' energies, with a classical Monte Carlo", "program": "The DFT code and UppASD 6.0.2", "known_error": "On oxides and fluorides with a U it was mostly too low, and came within a quarter of the measured ordering temperature for 7 of 9 in our first test but only 1 of 11 in a second, where it gave 0.1 to 2 times the measured one, and it was far too high for a ferromagnetic iodide."}, "notes": ["These values belong to the calculated collinear order, which may well not be the real one, and another order would have others.", "The couplings are from the energies of collinear orders, with the relaxed crystal held. 18 runs were made, in cells of up to 28 atoms. The k-meshes have 24 to 40 points.", "The model leaves out anisotropy, which can hold a collinear order against a small gain.", "The Curie–Weiss temperature is much rougher than an ordering temperature, and can have the wrong sign where couplings compete.", "A coupling's neighbours are the number of such pairs that an atom of its first site has, on average.", "With the same couplings, quantum spins S would have mean-field and Curie–Weiss temperatures (S + 1)/S times as large as these classical ones.", "With a U the couplings and magnons may still be too strong. Classical spins order too low, which can hide that in the temperature.", "The values leave out spin–orbit coupling.", "The remaining notes are on the crystal's structure and ground state.", "In our tests on five chlorides and bromides, the gap in r²SCAN with a U was up to 1.5 eV too narrow. We have tested no fluoride, whose gap may be several eV too narrow.", "With spin–orbit coupling a gap in r²SCAN+U is usually too narrow, so it needn't be nearer the real one than the gap without.", "r²SCAN+U can choose the wrong magnetic order, or give one to a crystal that really has none.", "With a U, an order of the d orbitals can distort a crystal far more than it really does."], "caution": "Some of these results are doubtful; see the notes after them.", "values": {"neel_temperature_K": 54, "mean_field_temperature_K": 121, "curie_weiss_temperature_K": -125, "model_keeps_the_order": false, "magnon_bandwidth_meV": null, "mean_spins_with_what_they_induce_μB": {"Co": 3.0}, "chief_couplings": [{"pair": "Co–Co", "distance_Å": 4.11, "neighbours": 4, "spins": "opposed", "J_meV": -7.94}, {"pair": "Co–Co", "distance_Å": 5.8, "neighbours": 2, "spins": "parallel", "J_meV": -0.12}, {"pair": "Co–Co", "distance_Å": 5.83, "neighbours": 2, "spins": "parallel", "J_meV": -0.12}, {"pair": "Co–Co", "distance_Å": 7.33, "neighbours": 2, "spins": "parallel", "J_meV": -0.02}, {"pair": "Co–Co", "distance_Å": 7.53, "neighbours": 4, "spins": "opposed", "J_meV": 0.01}, {"pair": "Co–Co", "distance_Å": 7.74, "neighbours": 2, "spins": "parallel", "J_meV": 0.02}, {"pair": "Co–Co", "distance_Å": 8.23, "neighbours": 4, "spins": "parallel", "J_meV": -0.02}]}, "measured": ["Measured on Tl2CoF4 (I4/mmm): Néel temperature 130 K."], "structure": {"cell": {"a": 5.831, "b": 5.805, "c": 7.331, "beta": 108.98}, "sites": [["Tl", "4i", 0.3555, 0, 0.7005], ["Co", "2a", 0, 0, 0], ["F", "4e", 0.25, 0.25, 0], ["F", "4i", 0.1051, 0, 0.2907]], "relaxed_in": "r²SCAN+U (U = 2.3 eV on Co)", "starting_structure": "a calculated one from the Materials Project"}, "ground_state": {"method": "r²SCAN+U", "program": "dft", "energy_above_hull_meV_per_atom": 0, "magnetic_order": "antiferromagnetic"}, "notes_on_the_results": {"notes": ["They are fitted to E = −Σ J e·e over pairs of unit vectors, so a positive J favours parallel spins. There are 7 couplings, out to 8.2 Å, which take in those of longer bonds. The fit misses the energies by 0.00 meV per spin, where those energies span 32 meV per spin.", "All of one atom's couplings add up to: Co +31.2 meV. In such a sum each counts as positive where it favours this order. In the model, parallel spins lie 32 meV per spin above this order, with the structure held.", "Cooled in UppASD, the model ends in another collinear order, 0.03 meV per spin below this order. That gain is 0.2% of the cooled state's energy. In that state the Co–Co pairs at 7.53 Å that are opposed in this order have a mean cosine of +1.00, and the Co–Co pairs at 7.74 Å that are parallel in this order have a mean cosine of −1.00.", "In a classical Monte Carlo (UppASD) the cooled state orders at 54 K, against 121 K in mean field. That state isn't the collinear order that was calculated, but is nearly level with it and has no net moment either, so its temperatures are taken for the crystal's. In one direction its order has next to no stiffness, since its layers or chains are hardly coupled or since couplings cancel, and a lone layer or chain of such spins never quite orders. So the Monte Carlo's figure is only an estimate: the temperature at which the order spreads across the finite sample that was simulated, or across one of its layers. Whether and where the real crystal orders would depend on its anisotropy and on quantum fluctuations, which are left out.", "The remaining notes are on the crystal's structure and ground state.", "The crystal's relaxation began in space group I4/mmm with 7 atoms in the primitive cell, and didn't keep that symmetry."]}, "run_times": {"this_property": ["r²SCAN+U single point, 2 runs (14 atoms, 40 k-points, spin-polarised): 27 to 40 s each on 4 vCPUs (Intel Xeon).", "r²SCAN+U single point, 16 runs (28 atoms, 24 k-points, spin-polarised): 8 to 29 s each on 16 vCPUs, summing to 4.8 min.", "UppASD, classical Heisenberg Monte Carlo temperature scan with the model's ground state (2 spins and 20 couplings per cell, supercells of some thousands of spins): 49 s on 16 vCPUs (AMD EPYC).", "Together these used 94 vCPU-minutes."]}}